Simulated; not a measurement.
{"formula": "LaPdGe", "space_group": "I4_1md", "property": "relaxed structure and formation energy", "method": {"name": "r²SCAN", "program": "dft", "known_error": "On alloys and other crystals with few anions or none in our tests, it missed measured formation enthalpies by 0.05 eV per atom and volumes by 1.5% on average. Its competing phases and elements may have used any of our builds. Put on one zero, their energies agreed within 0.13 meV per atom in nine of ten, but about one magnetic run in fifty ended in another state."}, "notes": ["A learned potential took the relaxation's first steps, and DFT finished it. No distortion of lower symmetry was looked for, except any that an order of spins or orbitals brings, so the crystal may be unstable against one.", "The hull is built from a list of measured and predicted phases of these elements, in the same method. Most of those were relaxed by a learned potential and then loosely by DFT, which in a few left the potential's cell as it was.", "In our tests the cohesive energies of 22 transition metals missed by 0.4 eV per atom on average, and a compound carries its elements' errors in proportion.", "The states at the Fermi level are averaged over about 0.1 eV.", "The formation energy is relative to double hcp La, fcc Pd (ferromagnetic in r²SCAN, unlike the real metal; the moments lower that metal by about 10 meV per Pd atom) and diamond Ge."], "values": {"formation_energy_eV_per_atom": -1.012, "energy_above_hull_meV_per_atom": 7, "cohesive_energy_eV_per_atom": 4.98, "band_gap_eV": 0.0, "states_at_fermi_level_per_eV_per_atom": 0.55, "unenhanced_sommerfeld_coefficient_mJ_per_K2_per_mol_of_atoms": 1.3, "density_g_per_cm3": 7.6, "volume_Å3_per_atom": 23.16, "magnetic_order": "none", "dimensions_of_bonding": 3, "is_polar": true, "nearest_neighbours_Å": {"Pd–Ge": 2.49, "La–Ge": 3.27}, "neighbours": {"La": "6 Ge (4 at 3.27 and 2 at 3.33 Å) and 6 Pd at 3.29 Å", "Pd": "3 Ge (2 at 2.49 and 1 at 2.51 Å) and 6 La at 3.29 Å", "Ge": "3 Pd (2 at 2.49 and 1 at 2.51 Å) and 6 La (4 at 3.27 and 2 at 3.33 Å)"}, "lowest_mixture_of_other_formulas": [{"formula": "La3Pd2Ge3", "space_group": "Cmcm", "share_of_atoms": 0.638, "formation_energy_eV_per_atom": -1.009, "structure_is_from": "Alexandria"}, {"formula": "La3Pd4Ge4", "space_group": "Immm", "share_of_atoms": 0.239, "formation_energy_eV_per_atom": -0.966, "structure_is_from": "the Materials Project"}, {"formula": "La4Pd12Ge", "space_group": "Im-3m", "share_of_atoms": 0.123, "formation_energy_eV_per_atom": -0.857, "structure_is_by_analogy": true}], "energy_above_that_mixture_meV_per_atom": -33}, "structure": {"cell": {"a": 4.287, "c": 15.123}, "sites": [["La", "4a", 0, 0, 0], ["Pd", "4a", 0, 0, 0.4154], ["Ge", "4a", 0, 0, 0.5813]], "relaxed_in": "r²SCAN", "before_relaxation": {"source": "a guess, made by putting other elements into another crystal's structure, and relaxing or resizing it with learned potentials", "space_group": "I4_1md", "cell": {"a": 4.281, "c": 15.083}, "sites": [["La", "4a", 0, 0, 0], ["Pd", "4a", 0, 0, 0.4176], ["Ge", "4a", 0, 0, 0.5833]]}}, "notes_on_the_results": {"notes": ["The crystal lies 7 meV per atom above another structure of this formula, one built by analogy with a form of PrPdGe, in space group Pnma. That structure has a formation energy of −1.019 eV per atom and 22.0 Å³ per atom, and is listed with 36 atoms in its primitive cell. On its own mesh of k-points, that structure's gap is zero in r²SCAN.", "The relaxed crystal is itself among the listed phases, one built by analogy with a form of LaPtGe.", "No lower state came from starting with parallel or opposed spins."]}, "run_times": {"relaxation_and_ground_state": ["The learned potential PET-MAD, first guess at the structure, which DFT may not use (6 atoms): 15 s on 4 vCPUs (AMD EPYC).", "r²SCAN single point, 8 runs (6 atoms): from 8 s (243 k-points, light settings) to 22 s (243 k-points, spin-polarised, light settings) on 4 vCPUs (AMD EPYC), summing to 1.9 min.", "r²SCAN single point, 2 runs (spin-polarised, light settings): 19 s (12 atoms, 128 k-points) and 40 s (24 atoms, 64 k-points) on 16 vCPUs (AMD EPYC).", "r²SCAN relaxation (6 atoms, 288 k-points, 6 steps): 23 s on 4 vCPUs (AMD EPYC).", "r²SCAN single point with band energies (6 atoms, 400 k-points, bands at 172 k-points): 23 s on 4 vCPUs (AMD EPYC).", "Together these used 28 vCPU-minutes."]}}